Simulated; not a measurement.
{"material": "amorphous HfSiO₄", "defect": "electrons trapped by the film itself, singly and as a closed-shell pair", "method": "These results are calculated by density functional theory, in the hybrid HSE06 unless a key names another functional. The film is modelled by 6 periodic cells, with no surface, which were chosen from 8 for a low energy, a wide gap and few dangling bonds. First the learned potential PET-MAD-S 1.6 quenched them from the melt at about 70 K/ps, with springs to keep hot anions from pairing. r²SCAN then aged each by keeping whichever of over 100 local disturbances lowered it, and r²SCAN+rVV10 relaxed it to zero stress. Plain r²SCAN then relaxed its atoms once more. Each site is one cell, with the deepest trap that was found in it at each charge. A pair can lie elsewhere than a single carrier, or switch several bonds, so U needn't be one trap's. Our plane-wave PAW DFT code relaxed each charge at fixed volume and spin, first in r²SCAN (500 eV) from distorted starts and from the neighbouring charges' structures, and then in HSE06 (450 eV) from the best of those, at Γ. Spin–orbit coupling and zero-point motion are left out. Charged cells have Kumagai and Oba's correction, and vertical levels that of Gake et al., both in our own code, with the film's dielectric constants from perturbation theory in r²SCAN, at Γ in one to three of its cells.", "known_error": "In our tests, mostly on vacancies, H and main-group guests in oxides and nitrides, a site's thermodynamic level in HSE06 moved by 0.05 eV in VASP at the same structures (root mean square), by 0.2 in a cell four times as large, and by 0.2 with 60% more starts, which moved a mean of six sites by 0.1. Most hardly moved, and a few by 1 eV or more. Those starts moved HSE06's vertical levels by 0.4 eV, and formation energies in both HSE06 and r²SCAN by 0.2, apart from two sites in Si₃N₄. Where we compared them, HSE06's gaps of such cells lay from about 1.5 eV under measured ones (SiO₂ and AlN) to about 1 over (Nb₂O₅), so whether a level near an edge is in a real film's gap isn't settled.", "check_against_measurements": "In HSE06, eleven vertical levels in amorphous oxides were 0.9 eV from measured absorption, photoemission and detrapping energies (root mean square), which misses our bar of 0.6, though an absorption also has the attraction that these leave out. The error in a change was 1.2 eV, against 2.1 for predicting none. HSE06's thermodynamic levels in two silicate glasses failed against redox potentials in melts: under 80% of pairs were in order, and changes were worse than predicting none. A melt compensates each charge and these cells don't, and the errors follow the defect's charge, by about 1 eV for each unit.", "definitions": "A level is the Fermi level at which two relaxed charges are equal in energy, whatever barrier lies between them. A vertical level keeps the atoms of its first charge, and has no attraction between electron and hole. Each method's edges are its own highest filled and lowest empty levels of the same cell with nothing added. They can be tail states, and they and the film's own traps can lie on the miscoordinated atoms that a fast quench leaves. U is the level at which a charge gains an electron less that at which it loses one. A carrier counts as spread if under about half of it lies in a sphere of 15 atoms' volume. So small a cell can't hold a shallow, hydrogen-like state. A state with no unpaired electron is spin-restricted. Each method has its own state of each charge, which is the lowest that it found, except that one with a spread carrier has to be 0.7 eV lower to count. Charges that weren't tried can be lower, as the film itself can trap further carriers. A bond is any contact within 0.45 Å of the covalent radii's sum that no third atom bridges at over 80°. An atom's spin or share is that in its Voronoi cell.", "charges_tried": ["0", "−1", "−2"], "site": "6 of 6", "the_host_cells_atoms_by_number_of_bonds_in_r2scan": {"Hf": {"5": 3, "6": 12, "7": 3}, "O": {"2": 36, "3": 36}, "Si": {"4": 18}}, "structure_before_relaxing_made_from_the_r2scan_host": {"lattice_angstrom": [[11.503, -0.005, 0.246], [-0.005, 11.708, -0.087], [0.246, -0.087, 11.244]], "positions_angstrom": {"Hf1": [4.73, 9.12, 5.4], "Hf2": [11.22, 11.03, 1.56], "Hf3": [3.26, 10.63, 8.06], "Hf4": [6.1, 2.56, 10.02], "Hf5": [11.15, 4.14, 5.41], "Hf6": [0.31, 0.24, 9.45], "Hf7": [7.0, 9.18, 3.42], "Hf8": [7.96, 3.81, 1.02], "Hf9": [5.01, 0.48, 4.88], "Hf10": [8.44, 10.36, 5.98], "Hf11": [10.75, 2.57, 1.66], "Hf12": [3.76, 6.9, 3.51], "Hf13": [0.2, 5.58, 2.58], "Hf14": [6.19, 4.19, 4.73], "Hf15": [1.15, 3.53, 7.86], "Hf16": [9.31, 4.44, 9.1], "Hf17": [8.78, 1.14, 3.91], "Hf18": [2.84, 3.65, 4.81], "O19": [5.08, 11.12, 8.54], "O20": [7.39, 2.62, 5.31], "O21": [8.07, 10.08, 10.47], "O22": [9.92, 3.2, 11.4], "O23": [4.56, 1.51, 2.3], "O24": [4.51, 2.45, 4.93], "O25": [8.38, 10.76, 4.04], "O26": [1.13, 10.72, 4.95], "O27": [1.14, 11.14, 7.56], "O28": [5.47, 7.88, 3.83], "O29": [8.85, 7.53, 6.06], "O30": [4.18, 7.17, 1.52], "O31": [2.45, 2.82, 10.64], "O32": [10.13, 10.99, 9.15], "O33": [10.37, 10.15, 6.42], "O34": [10.85, 6.95, 7.58], "O35": [1.98, 6.53, 2.33], "O36": [0.61, 4.25, 0.92], "O37": [5.68, 4.45, 6.58], "O38": [0.27, 2.0, 8.65], "O39": [9.81, 2.66, 5.28], "O40": [4.0, 8.75, 7.37], "O41": [4.64, 1.43, 10.72], "O42": [2.02, 6.72, 7.61], "O43": [6.63, 2.12, 0.71], "O44": [2.31, 2.56, 3.18], "O45": [0.53, 8.11, 9.31], "O46": [8.84, 2.58, 2.45], "O47": [6.76, 9.24, 5.72], "O48": [8.51, 5.93, 8.13], "O49": [2.34, 0.88, 1.07], "O50": [6.34, 3.58, 2.67], "O51": [1.36, 5.11, 4.4], "O52": [9.48, 10.23, 1.32], "O53": [10.56, 0.79, 2.93], "O54": [6.78, 1.02, 3.3], "O55": [6.97, 9.44, 1.51], "O56": [10.72, 6.71, 1.57], "O57": [3.85, 10.98, 6.02], "O58": [3.78, 7.14, 5.62], "O59": [7.65, 5.52, 4.67], "O60": [10.01, 5.72, 10.44], "O61": [7.64, 3.94, 10.27], "O62": [2.98, 5.41, 11.24], "O63": [4.44, 6.16, 8.07], "O64": [8.8, 0.68, 6.1], "O65": [1.87, 8.01, 0.22], "O66": [6.29, 0.24, 6.39], "O67": [1.07, 8.8, 6.71], "O68": [2.98, 0.01, 3.55], "O69": [2.47, 0.39, 9.62], "O70": [3.12, 4.03, 7.05], "O71": [11.27, 0.98, 0.4], "O72": [0.74, 10.19, 10.8], "O73": [3.01, 9.03, 3.99], "O74": [6.84, 1.36, 8.74], "O75": [4.89, 3.74, 9.03], "O76": [7.73, 10.74, 7.99], "O77": [4.26, 5.01, 4.05], "O78": [1.16, 2.95, 5.82], "O79": [8.34, 5.67, 1.42], "O80": [8.46, 7.83, 3.58], "O81": [10.28, 5.95, 4.47], "O82": [1.17, 4.69, 9.47], "O83": [10.96, 4.36, 7.49], "O84": [5.42, 10.47, 3.91], "O85": [8.8, 7.98, 0.19], "O86": [8.98, 8.61, 8.41], "O87": [11.08, 3.72, 3.33], "O88": [8.7, 2.96, 7.78], "O89": [1.09, 10.15, 2.43], "O90": [2.82, 9.36, 9.46], "Si91": [2.98, 1.28, 2.51], "Si92": [8.6, 2.3, 6.36], "Si93": [3.53, 7.18, 7.22], "Si94": [1.56, 8.88, 10.3], "Si95": [0.46, 10.25, 6.33], "Si96": [6.07, 2.03, 2.23], "Si97": [6.41, 0.03, 7.99], "Si98": [2.75, 6.85, 0.89], "Si99": [9.26, 7.24, 7.6], "Si100": [3.07, 1.34, 10.81], "Si101": [0.71, 7.64, 7.78], "Si102": [1.84, 4.31, 10.87], "Si103": [9.43, 6.55, 0.59], "Si104": [4.55, 4.57, 7.71], "Si105": [8.79, 6.67, 4.64], "Si106": [8.82, 10.08, 9.07], "Si107": [8.27, 9.43, 0.6], "Si108": [2.06, 10.32, 3.7]}}, "gap_in_hse06_ev": 5.85, "gap_in_r2scan_ev": 4.68, "levels": [{"charges": "0/−1", "above_valence_edge_in_hse06_ev": 5.33, "below_conduction_edge_in_hse06_ev": 0.52, "above_valence_edge_in_r2scan_ev": 4.45}, {"charges": "−1/−2", "above_valence_edge_in_hse06_ev": 5.55, "below_conduction_edge_in_hse06_ev": 0.3, "above_valence_edge_in_r2scan_ev": 4.67}, {"charges": "0/−2", "above_valence_edge_in_hse06_ev": 5.44, "below_conduction_edge_in_hse06_ev": 0.41, "above_valence_edge_in_r2scan_ev": 4.56}], "vertical_levels": [{"from_charge": "−1", "to_charge": "0", "above_valence_edge_in_hse06_ev": 3.85, "below_conduction_edge_in_hse06_ev": 2.0}, {"from_charge": "−1", "to_charge": "−2", "above_valence_edge_in_hse06_ev": 6.36, "below_conduction_edge_in_hse06_ev": -0.51, "notes_on_hse06": ["Here it lies within the conduction band."]}, {"from_charge": "−2", "to_charge": "−1", "above_valence_edge_in_hse06_ev": 4.59, "below_conduction_edge_in_hse06_ev": 1.27}], "u_by_charge_in_hse06_ev": {"−1": 0.22}, "states_in_hse06": [{"charge": "0", "unpaired_electrons": 0, "lowest_of_the_charges_tried_at_fermi_levels": "below 5.33 eV", "unpaired_electrons_tried_in_either_method": [0], "starts": {"HSE06": 1, "r²SCAN": 2}, "largest_force_ev_per_angstrom": 0.009}, {"charge": "−1", "unpaired_electrons": 1, "carriers": "bound", "lowest_of_the_charges_tried_at_fermi_levels": "above 5.33 eV and below 5.55 eV", "correction_included_in_hse06_ev": 0.18, "atoms_with_most_spin": [{"atom": "Hf11", "spin": 0.28, "bonds": "O at 2.06, O at 2.06, O at 2.10, O at 2.15, O at 2.19, O at 2.28 Å"}, {"atom": "Hf8", "spin": 0.25, "bonds": "O at 1.95, O at 2.06, O at 2.08, O at 2.12, O at 2.23, O at 2.38 Å"}], "other_minima": [{"uncorrected_energy_over_this_in_hse06_ev": 0.4, "unpaired_electrons": 1}, {"uncorrected_energy_over_this_in_hse06_ev": 0.6, "unpaired_electrons": 1}, {"uncorrected_energy_over_this_in_hse06_ev": 1.26, "unpaired_electrons": 1}], "unpaired_electrons_tried_in_either_method": [1], "starts": {"HSE06": 6, "r²SCAN": 12}, "largest_force_ev_per_angstrom": 0.017, "relaxed_positions_of_atoms_that_moved_over_0.15_angstrom": {"Hf11": [10.64, 2.66, 1.58], "Hf16": [9.31, 4.31, 9.28], "O22": [9.8, 3.09, 11.11], "O29": [8.83, 7.36, 6.14], "O48": [8.51, 5.86, 8.3], "O67": [0.97, 8.72, 6.61], "O79": [8.22, 5.78, 1.38]}}, {"charge": "−2", "unpaired_electrons": 0, "carriers": "bound", "lowest_of_the_charges_tried_at_fermi_levels": "above 5.55 eV", "correction_included_in_hse06_ev": 0.71, "trapped_pairs": [{"what": "a pair of electrons", "mainly_on": [{"atom": "Hf11", "share": 0.25, "bonds": "O at 2.04, O at 2.08, O at 2.13, O at 2.18, O at 2.21, O at 2.36 Å"}, {"atom": "Hf8", "share": 0.23, "bonds": "O at 1.97, O at 2.09, O at 2.10, O at 2.17, O at 2.31, O at 2.45 Å"}]}], "unpaired_electrons_tried_in_either_method": [0], "starts": {"HSE06": 1, "r²SCAN": 15}, "largest_force_ev_per_angstrom": 0.027, "relaxed_positions_of_atoms_that_moved_over_0.15_angstrom": {"Hf8": [8.1, 3.93, 1.07], "Hf11": [10.64, 2.7, 1.59], "Hf13": [0.05, 5.5, 2.51], "Hf16": [9.33, 4.26, 9.33], "O22": [9.81, 3.03, 11.04], "O29": [8.83, 7.36, 6.16], "O38": [0.34, 1.92, 8.54], "O46": [8.74, 2.44, 2.4], "O48": [8.53, 5.84, 8.32], "O56": [10.63, 6.84, 1.66], "O60": [10.01, 5.67, 10.59], "O67": [0.97, 8.71, 6.58], "O79": [8.13, 5.86, 1.42], "O87": [11.17, 3.59, 3.35], "Si99": [9.22, 7.12, 7.71]}}]}